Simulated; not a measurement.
{"fragment": "Mo((CH3)3CN)", "formula": "MoC4H9N", "face": "β-Mo₂N(001)", "about": "Part of a network of reactions for the thermal atomic layer deposition of Mo2N on itself. The slab was cut from the crystal at rev-vdW-DF2's lattice (a = 4.244, c = 7.987 Å), and is 10.3 Å thick, with its lowest 67% of atoms held and Mo and N outermost. In rev-vdW-DF2 it had the lowest surface energy of 12 endings with the film's own formula, of 8 low-index faces that aren't polar, each in its smallest cell. In rev-vdW-DF2's tests of this slab with Cl, CO and an adatom, a finer k-mesh than the energies' moved an energy of adsorption by up to 0.03 eV (1.3%), a wider cell (where the site was the same) by 0.01 eV (0.4%), and more held layers by 0.01 eV (0.6%), where the percentages are of those energies' mean size. In rev-vdW-DF2 3.5% of the bulk crystal's phonon modes are imaginary, down to 125i cm⁻¹, so it may distort, though this slab didn't. By that functional's static energies this ending would take up more N wherever the film is stable, so a lone fragment here binds to a face that would probably be partly covered. Vibrations are taken on a rigid slab, so by the reduced mass the stretch of a bond to one of its N, other than H's, can be a quarter or more too low. The film is taken to be this form of the crystal, though it may grow in another, or be amorphous.", "method": "Plane-wave PAW DFT. rev-vdW-DF2 made the structures and vibrations, from starts that learned potentials proposed, and r²SCAN+rVV10, optB88-vdW and RPBE are single points on those structures. optB88-vdW is close kin to rev-vdW-DF2, so their agreement shows little, and RPBE has no dispersion, so it binds large fragments too weakly. A star marks what is adsorbed. Each fragment is alone in its cell on a clean face, where a film that grows is crowded and rough. Energies are electronic, with no zero-point energy unless they say so. The slab is Mo72N36, with its lowest 72 atoms held, in a cell of 1.08 nm² by 27.5 Å, with a dipole correction. Its k-mesh is 2×2 shifted for structures and 3×3 shifted for energies, which are extrapolated from a Gaussian smearing of 0.2 eV. Each energy had a search for lower electronic states. rev-vdW-DF2's also tested for a magnet, and the other methods have spin only where it found one. Free molecules and solids were relaxed in rev-vdW-DF2 too, in cells and meshes of their own, and each method has one cutoff for them and the slab. Atoms count as bonded within 1.22 times the sum of their covalent radii plus 0.1 Å, and hollows of different stacking aren't told apart. Wavenumbers are with the slab held still, so by the reduced mass the stretch of a bond to one of its atoms is too low, by up to about half where that atom is much the lighter.", "search": "The learned potential PET-MAD relaxed 112 starts, which were made by docking it at random sites. It then tried 96 changes to the lowest. Another learned potential relaxed 144 more starts. DFT relaxed 5 of the proposed structures.", "known_errors": ["Against 9 binding energies of H, O and small molecules on Ru, Rh and Ir, derived from measurements, the mean absolute error was 0.33 eV (29% of the mean size) in rev-vdW-DF2, 0.49 (43%) in r²SCAN+rVV10, 0.33 (29%) in optB88-vdW and 0.29 (25%) in RPBE. In rev-vdW-DF2, all of them were too strong. RPBE's error is mostly that of NH₃ and two alkanes, which it binds too weakly or not at all. In rev-vdW-DF2, 7 differences between them of over 0.2 eV (0.61 on average) were 25% off, and 100% had the right sign. So rev-vdW-DF2 missed our pass mark (0.2 eV and 25%, with differences under 50% off and 85% right in sign). Trends between faces are barely tested. No measured case had a halogen, a precursor or a large ligand, or was on Mo or a compound.", "In all 26 whole reactions that were checked against tabulated enthalpies (of metal halides, carbonyls and RuO₄), all four methods put the way from the gaseous precursor to the film too far uphill, by a mean 1.6 to 1.9 eV a molecule (47% to 57% of the mean size). Their spread doesn't show this error, and how it's shared among the steps is unknown.", "A random 75 early fragments were searched again, about three times as hard and from another seed. In rev-vdW-DF2 that found a state over 0.1 eV lower (3% of a mean formation energy) in 6 of them, by at most 0.8 eV. The larger ones among them had had about 50 to 65 starts on PET-MAD, where later ones have 112."], "first_starts_that_became_something_else_on_PET-MAD": {"Mo(CH3C(CH2)(CH3)N)* + H*": 1}, "formation_energy_eV": {"reaction": "Mo(solid) + 4 CH4(g) + NH3(g) → Mo((CH3)3CN)* + 5 H2(g)", "rev-vdW-DF2": 3.07, "r²SCAN+rVV10": 3.46, "optB88-vdW": 2.9, "RPBE": 4.92, "range": "2.02 eV, 56% of their mean size (0.56 eV without RPBE)", "signs": "agree"}, "in_rev-vdW-DF2": {"bonded": "Mo to 4 Mo; N to 1 Mo", "bonds_to_the_slab_Å": {"Mo1–Mo(s)": [2.6, 2.6, 2.69, 2.7], "N15–Mo(s)": [2.04]}, "own_bonds_Å": {"C2–C6": 1.54, "C6–C7": 1.54, "C6–C11": 1.54, "Mo1–N15": 1.89, "C6–N15": 1.46}, "bader_charge_e": -0.35, "bader_charges_e": {"Mo1": 0.42, "C2": 0.01, "C6": 0.38, "C7": 0.01, "C11": 0.01, "N15": -1.09}, "work_function_eV": {"clean": 4.15, "with_it": 3.55}, "d_band_centre_of_the_bonded_atoms_when_clean_eV": -0.3, "largest_move_of_a_slab_atom_Å": 0.12, "wavenumbers_cm-1": "47 59 73 111 128 162 195 197 241 272 293 295 352 384 485 497 607 772 884 891 925 986 986 1009 1155 1189 1193 1310 1320 1352 1407 1417 1423 1427 1444 1450 2836 2847 2916 2964 2968 2982 2999 3014 3015", "poses_and_their_eV_above_it_on_the_structures_mesh": [["Mo to 4 Mo; N to 1 Mo", 0.0], ["Mo to 4 Mo; N to 1 Mo", 0.13], ["Mo to 5 Mo and 1 N; N to 2 Mo", 0.27]], "structure_Å": "Mo1 0.00 0.00 1.40; C2 -3.42 -1.62 2.99; H3 -3.63 -0.54 2.89; H4 -3.89 -1.99 3.91; H5 -3.90 -2.16 2.14; C6 -1.91 -1.89 2.98; C7 -1.64 -3.40 3.00; H8 -0.56 -3.60 2.92; H9 -2.16 -3.88 2.16; H10 -2.02 -3.85 3.93; C11 -1.26 -1.22 4.20; H12 -0.17 -1.40 4.19; H13 -1.44 -0.13 4.18; H14 -1.66 -1.61 5.14; N15 -1.32 -1.31 1.77; Mo(s) 1.51 1.49 -0.26; Mo(s) -1.52 -1.52 -0.24; Mo(s) -1.43 1.44 -0.23; Mo(s) 1.43 -1.45 -0.22"}, "doubts": ["Some of these results are doubtful; see the notes after them."], "notes_on_the_results": {"doubts": ["It had the program's warning on its electronic state: density in vacuum."]}, "run_times": ["a search for a fragment's poses with the learned potential PET-MAD (123 atoms): 1,123 s on 16 vCPUs (AMD EPYC).", "relaxations with a learned potential, and not DFT (123 atoms): 40 s on one shared H100.", "rev-vdW-DF2 relaxation of a slab, 6 runs (108 to 123 atoms): 56 to 1,408 s each on 16 vCPUs (AMD EPYC, Intel Xeon).", "rev-vdW-DF2 single point on a slab, with a search for lower electronic states, 3 runs (108 to 123 atoms): 31 to 1,487 s each on 16 vCPUs (AMD EPYC, Intel Xeon).", "r²SCAN+rVV10 single point on a slab, with a search for lower electronic states, 2 runs (108 to 123 atoms): 227 to 1,048 s each on 16 vCPUs (AMD EPYC, Intel Xeon).", "optB88-vdW single point on a slab, with a search for lower electronic states, 2 runs (108 to 123 atoms): 91 to 95 s each on 16 vCPUs (AMD EPYC, Intel Xeon).", "RPBE single point on a slab, with a search for lower electronic states, 2 runs (108 to 123 atoms): 122 to 253 s each on 16 vCPUs (Intel Xeon).", "rev-vdW-DF2 force constants of an adsorbate by finite differences in the DFT code, 3 runs (123 atoms): 581 to 1,469 s each on 16 vCPUs (AMD EPYC, Intel Xeon)."]}